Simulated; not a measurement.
{"formula": "Eu3Sb4S9", "space_group": "Pnma", "property": "relaxed structure and ground state", "method": {"name": "RPBE", "program": "dft", "in_general": "The crystal is relaxed with density functional theory in a plane-wave PAW code, using RPBE, a GGA functional, with spin. DFT starts from a learned potential's guess (PET-MAD or PET-OMat) where that lies near the starting structure, and from the starting structure too where the guess goes far. A few collinear magnetic orders are tried wherever a moment survives, and the relaxation keeps the starting symmetry unless such an order lowers it. All this is at 0 K, for perfectly ordered crystals, without zero-point energy, spin–orbit coupling, a Hubbard U or long-range dispersion forces.", "caveats": ["The ground state's runs didn't search the filling of the open d or f shell, so a state of lower energy, perhaps with a gap, may have been missed."]}, "notes": ["Eu's 4f electrons are in the valence. Functionals often place such levels poorly, and we haven't tested RPBE on them."], "values": {"volume_Å3_per_atom": 27.03, "density_g_per_cm3": 4.73, "formation_energy_eV_per_atom": -0.909, "band_gap_eV": 0.0, "magnetic_order": "ferromagnetic", "net_spin_moment_μB_per_formula_unit": 20.65, "largest_atomic_spin_moment_μB": 6.77}, "structure": {"cell": {"a": 16.914, "b": 4.079, "c": 25.071}, "sites": [["Eu", "4c", 0.0463, 0.25, 0.2329], ["Eu", "4c", 0.1165, 0.25, 0.0607], ["Eu", "4c", 0.3104, 0.25, 0.1843], ["Sb", "4c", 0.0984, 0.25, 0.9026], ["Sb", "4c", 0.1763, 0.25, 0.524], ["Sb", "4c", 0.2677, 0.25, 0.824], ["Sb", "4c", 0.4888, 0.25, 0.8782], ["S", "4c", 0.0579, 0.25, 0.7097], ["S", "4c", 0.1117, 0.25, 0.3426], ["S", "4c", 0.2661, 0.25, 0.6018], ["S", "4c", 0.2491, 0.25, 0.9799], ["S", "4c", 0.3104, 0.25, 0.7292], ["S", "4c", 0.3348, 0.25, 0.3079], ["S", "4c", 0.4155, 0.25, 0.0866], ["S", "4c", 0.4378, 0.25, 0.4642], ["S", "4c", 0.4636, 0.25, 0.6384]], "relaxed_in": "RPBE", "starting_structure": "a measured one from the Crystallography Open Database", "before_relaxation": {"space_group": "Pnma", "cell": {"a": 16.495, "b": 4.031, "c": 23.843}, "sites": [["Eu", "4c", 0.057, 0.25, 0.2335], ["Eu", "4c", 0.1222, 0.25, 0.0543], ["Eu", "4c", 0.3259, 0.25, 0.1731], ["Sb", "4c", 0.0879, 0.25, 0.8936], ["Sb", "4c", 0.1681, 0.25, 0.5052], ["Sb", "4c", 0.2542, 0.25, 0.8208], ["Sb", "4c", 0.4714, 0.25, 0.894], ["S", "4c", 0.0394, 0.25, 0.6956], ["S", "4c", 0.1372, 0.25, 0.3486], ["S", "4c", 0.2498, 0.25, 0.59], ["S", "4c", 0.2533, 0.25, 0.9647], ["S", "4c", 0.2971, 0.25, 0.7237], ["S", "4c", 0.3653, 0.25, 0.3006], ["S", "4c", 0.4369, 0.25, 0.0672], ["S", "4c", 0.4384, 0.25, 0.4635], ["S", "4c", 0.4481, 0.25, 0.6381]]}}, "measured": ["Measured at an unlisted temperature: a = 16.495 Å, b = 4.031 Å and c = 23.843 Å (Lemoine et al., Acta Crystallographica B 37, 1281, 1981; COD 2107038). The relaxed volume is 9.1% larger. In the measured cell, the relaxed fractional coordinates put the farthest atom 0.58 Å from its measured place."], "notes_on_the_results": {"notes": ["Relaxed Eu₃Sb₄S₉: space group Pnma, 64 atoms in the primitive cell, 27.03 Å³ per atom, 4.73 g/cm³", "Neighbours: Eu1 has 8 S (7 at 2.96 to 3.17 and 1 at 3.72 Å). Eu2 and Eu3 have 8 S at 3.02 to 3.30 Å. Sb1 has 6 S (3 at 2.50 to 2.63 and 3 at 3.20 to 3.33 Å) [SbS₃ trigonal pyramid]. Sb2 has 5 S (1 at 2.47, 2 at 2.64 and 2 at 3.01 Å). Sb3 has 5 S (1 at 2.48, 2 at 2.71 and 2 at 2.92 Å) [SbS₅ square pyramid]. Sb4 has 5 S (1 at 2.49, 2 at 2.75 and 2 at 2.80 Å) [SbS₅ square pyramid]. S1, S3, S5 and S9 have 1 Sb at 2.47 to 2.50 Å and 4 Eu at 3.03 to 3.18 Å. S2 and S7 have 4 Sb at 2.75 to 3.01 Å and 1 Eu at 2.96 to 3.03 Å. S4 has 3 Sb (2 at 2.64 and 1 at 3.20 Å, the nearest two 101° apart) and 1 Eu at 3.02 Å. S6 has 4 Sb (2 at 2.71 and 2 at 3.33 Å, the nearest two 98° apart) and 2 Eu at 3.13 and 3.72 Å. S8 has 2 Sb at 2.63 Å (102° apart) and 3 Eu (1 at 3.09 and 2 at 3.30 Å). The shortest Sb–Sb distance is 3.48 Å and Eu–Sb 3.98 Å.", "DFT ends in this structure both from the starting structure and from a learned potential's guess.", "Formation energy: −0.909 eV per atom, from hcp Eu (space group P6_3/mmc, ferromagnetic in RPBE; RPBE puts this form 24 meV per atom lower than bcc Eu), rhombohedral Sb (space group R-3m) and orthorhombic S₈ (space group Fddd).", "Magnetism: undecided, since the lowest states are too close to rank with confidence. One has opposed spins and no net moment, and the results here are for another, which is ferromagnetic, with a net moment of 20.65 μB per formula unit (μ₀M = 0.556 T). The pairs that S bridges at over 140° are Eu–S–Eu at 6.07 Å (151 to 163°) and 6.17 Å (160°). The moments within atomic spheres, whose radii are about 0.4 of each atom's shortest bond and so grow with it, are Eu1 6.75, Eu2 6.77, Eu3 6.74, S1 −0.03, S3 −0.03, S5 −0.03, S9 −0.03 μB.", "This is the lowest state found from 44 collinear starts. On the structure relaxed from parallel spins, rougher runs with fewer k-points give the states these energies in meV per Eu, by the share of pairs that are opposed: parallel, 0; none of Eu1–Eu1 at 4.08 Å, none of Eu1–Eu2 at 4.48 Å, none of Eu1–Eu3 at 4.50 Å, all of Eu2–Eu2 at 5.38 Å, none of Eu1–Eu2 at 6.06 Å, none of Eu1–Eu3 at 6.07 Å and none of Eu2–Eu3 at 6.08 Å, 0.0; none of Eu1–Eu1 at 4.08 Å, none of Eu1–Eu2 at 4.48 Å, half of Eu1–Eu3 at 4.50 Å, half of Eu2–Eu2 at 5.38 Å, none of Eu1–Eu2 at 6.06 Å, half of Eu1–Eu3 at 6.07 Å and none of Eu2–Eu3 at 6.08 Å, +0.9; all of Eu1–Eu1 at 4.08 Å, none of Eu1–Eu2 at 4.48 Å, none of Eu1–Eu3 at 4.50 Å, half of Eu2–Eu2 at 5.38 Å, all of Eu1–Eu2 at 6.06 Å, all of Eu1–Eu3 at 6.07 Å and all of Eu2–Eu3 at 6.08 Å, +6.5. With the full k-points, and relaxed only where that promised a gain, the best other state lies within 0.1 meV per Eu of it. The list leaves out further states, from +1.3 up.", "Band gap (RPBE): none, so it is a metal. The density of states at the Fermi level, averaged over about 0.1 eV, is 0.76 per eV per atom. Its spin polarisation is 92%, in favour of the majority spin."]}, "run_times": {"this_calculation": ["The learned potential PET-OMat, first guess at the structure, which DFT may not use (64 atoms): 12 s on 4 vCPUs (AMD EPYC).", "RPBE single point, 50 runs (spin-polarised): from 40 s (64 atoms, 24 k-points, light settings) to 5.1 min (64 atoms, 48 k-points) on 16 vCPUs, summing to 91 min.", "RPBE relaxation, 2 runs (64 atoms, spin-polarised): 3.4 min (10 k-points, 15 steps) and 7.9 min (28 k-points, 11 steps) on 16 vCPUs.", "RPBE single point with band energies (64 atoms, 48 k-points, bands at 48 k-points, spin-polarised): 3.7 min on 16 vCPUs (AMD EPYC).", "Together these used 28 vCPU-hours."]}}